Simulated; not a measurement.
{"formula": "La(CN2)Cl", "space_group": "P2_1/m", "property": "point defect", "of": {"defect": "S on N's site", "site": ["N", "2e", 0.1225, 0.25, 0.881]}, "method": {"name": "r²SCAN supercell at one k-point, searched from several starting structures in PBEsol, relaxed in VASP, given its energies by single points in our DFT code, corrected for its size, and set against HSE06's band edges", "program": "VASP 6.6.1 for the supercells' structures, with our DFT code for their energies, our DFT code for the band edges and the permittivity, and pydefect 0.10.1 for the correction", "known_error": "Twenty donors' levels were 0.15 eV from measured ones on average, but the seven deeper than 0.1 eV were 0.4 off and the worst 1.4; formation energies were 0.5 eV off for Schottky and Frenkel pairs, nearly all in halides, and a like calculation of neutral oxygen vacancies was 0.8 eV off. All those tests but the oxygen vacancies' had VASP's energies for the supercells, and not our DFT code's. The cells weren't relaxed again in our DFT code, which would usually change the energies only slightly. A capture's relaxation and emission peak are more sensitive to that."}, "notes": ["Charges from +1 to −1 were calculated, in a supercell of 60 atoms whose images lie 9.7 Å apart. There, at one mean-value k-point, away from Γ, VASP relaxed eleven defect structures with PBEsol, and then, with r²SCAN, the best at each charge that the defect held. A relaxation stops, often at its first step in the second functional, once it is predicted to gain under 4 meV more in the first or 8 meV in the second, and that gain is counted. One that runs out of steps may have up to 50 meV left. The size correction (after Kumagai and Oba) uses a static permittivity of 11.7 to 17.7 by axis. Of two sites it is on the one that is lowest at a charge of +1, by 0.20 eV in PBEsol. Its other charges were started only there, and on another site its levels may differ.", "The remaining notes are on the crystal's structure and ground state.", "The gap in r²SCAN is typically 20 to 30% too narrow, by our tests."], "caution": "Some of these results are doubtful; see the notes after them.", "structure": {"cell": {"a": 5.338, "b": 4.035, "c": 7.589, "beta": 100.43}, "sites": [["La", "2e", 0.1781, 0.25, 0.236], ["C", "2e", 0.3466, 0.25, 0.8588], ["N", "2e", 0.1225, 0.25, 0.881], ["N", "2e", 0.5676, 0.25, 0.841], ["Cl", "2e", 0.7445, 0.25, 0.4567]], "relaxed_in": "r²SCAN", "starting_structure": "a measured one from the Crystallography Open Database"}, "values": {"host_band_gap_eV": 4.66, "stable_charges": [1, -1], "transition_levels": [{"charges": "+1/-1", "above_valence_band_eV": 2.97, "below_conduction_band_eV": 1.69}], "formation_energy_with_fermi_level_at_valence_band_top_eV": {"+1": 0.94, "0": 4.06, "-1": 6.88}, "formation_energy_with_fermi_level_in_mid_gap_eV": 3.27, "growth_for_these_energies": {"chemical_potentials_from_elements_at_0_K_eV": {"S": -2.21, "N": -0.72}, "in_equilibrium_with": ["elemental C", "solid La₂NCl₃ from the Materials Project", "solid La₂(CN₂)NCl from the Materials Project", "solid La₄NS₃Cl₃ from the Materials Project"]}, "capture_of_a_carrier": {"charge_before": -1, "captures": "hole", "zero_phonon_line_eV": 2.82, "relaxation_energy_eV": null, "mean_phonon_energy_meV": null, "huang_rhys_factor": null, "classical_barrier_to_nonradiative_capture_eV": null, "emission_peak_if_radiative_eV": null, "emission_width_at_300_K_eV": null}}, "ground_state": {"method": "r²SCAN", "program": "our DFT code", "energy_above_hull_meV_per_atom": 0, "magnetic_order": "none"}, "notes_on_the_results": {"notes": ["Aligned by the mean electrostatic potential, HSE06's valence-band top lies 0.47 eV below r²SCAN's, and its conduction-band bottom 0.47 eV above r²SCAN's, whose gap is 3.72 eV with the supercell's settings. Unless it is said below, a deep level stays put while those edges move, so its depth changes by that edge's shift.", "The formation energies and levels are from single points in our DFT code with r²SCAN, at the same k-point, on the structures that VASP relaxed: the perfect cell's and the defect's at charges of +1, 0 and −1. The elements' energies are our DFT code's too, as the chemical potentials are. The structures, the spins, the orbitals that decide which states count and the relaxation that follows a capture are VASP's. So are r²SCAN's own gap and band edges above, and the energy by which the perfect crystal traps a carrier, which therefore compares only roughly with the energies here.", "The level (+1/−1) takes more than one electron at once (negative U), and there the charge 0 lies 0.15 eV higher.", "At a charge of +1, it has 1 C at 1.60 Å, where N had 1 C at 1.24 Å. At a charge of −1, it has 1 C at 1.84 Å, where N had 1 C at 1.24 Å, and one C atom has moved 0.9 Å away from the defect's site.", "By these energies the crystal can't form from Cl₂ and N₂ at 1000 K and 1 bar (−1.20 eV for Cl and −1.03 eV for N), so the growth that needs the least of those gases is taken, whether or not it is the best.", "At a charge of −1 the defect can capture a hole from the valence-band top, which frees 2.82 eV. The energy that the atoms then give to phonons is too sensitive to the small forces that were left on the initial structure, so it isn't given, and nor is what follows from it. Any error in HSE06's gap passes into these energies. This capture is at the level (0/−1), 2.82 eV above the valence-band top and 1.84 eV below the conduction-band bottom. That isn't among the levels above, since the state at a charge of 0 misses being stable by 0.15 eV where it comes nearest. In that state, with one unpaired electron and 57% of the atoms' spin on one C and one N, it has 1 C at 1.69 Å, where N had 1 C at 1.24 Å. The hole is taken from its band's edge, though by this method it first traps itself in this crystal, by 0.41 eV, which would lower the zero-phonon line by as much.", "Much of the conduction-band bottom lies on La, whose 4f levels r²SCAN misplaces, so the defect's levels are less sure than usual.", "The supercell's shape and volume were held, and the strain around this S reaches its images, so the formation energies may be too high or too low.", "Only the nearest neighbours are listed, so longer bonds may be left out. HSE06 often makes so wide a gap too narrow, by a few tenths of an eV or, in the widest, by over 2 eV, so levels may lie further from one edge or both than is given, and one just inside the true gap may be missed. The edges' error also passes into the formation energies of charged states, and of those with a shallow or localised carrier."]}, "run_times": {"this_property": ["Our DFT code, r²SCAN single point (10 atoms, 60 k-points): 7 s on 4 vCPUs (Intel Xeon 6975P-C).", "Our DFT code, HSE06 single point with band energies (10 atoms, 36 k-points, bands at 3 k-points): 48 s on 16 vCPUs (Intel Xeon).", "Our DFT code, r²SCAN single point with band energies (10 atoms, 120 k-points, bands at 4 k-points): 4 s on 4 vCPUs (AMD EPYC).", "Our DFT code, r²SCAN DFPT Γ-point phonons, permittivity and Born charges with their ground state (10 atoms, 60 k-points, further k-points of its own for the field's response): 21 s on 16 vCPUs (AMD EPYC).", "pydefect, finite-size charge corrections, 12 runs: 2 to 4 s each on 4 vCPUs, summing to 28 s.", "Our DFT code, r²SCAN single point, 4 runs (60 atoms, 1 k-point): from 18 s (charged cell) to 55 s (spin-polarised) on 4 vCPUs (Intel Xeon), summing to 1.9 min.", "Its runs, timed or not, include those on the perfect crystal, and any on an element, but not those behind its hull of competing phases."]}}